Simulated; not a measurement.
{"formula": "Pd5AgAu4", "space_group": "P4/mmm", "property": "plasma frequency and Fermi velocity", "method": {"name": "r²SCAN", "program": "The DFT code and BoltzTraP2 26.3.1", "known_error": "In our tests on 28 metals, its plasma frequencies missed the measured ones by 13% in the median and were mostly too high, most of all in the magnets Fe and FeSn, at 1.7 and 2.6 times the measured."}, "notes": ["BoltzTraP2 interpolated the bands from 338 irreducible k-points. The sums over the Fermi surface are at 300 K, without spin–orbit coupling. The plasma frequency is Drude's, unscreened. All electrons are taken to have one mean free path λ, which isn't calculated. Correlations that make electrons heavier are left out."], "values": {"plasma_frequency_eV": 6.46, "rms_fermi_velocity_1e5_m_per_s": 7.66, "resistivity_times_mean_free_path_1e-16_ohm_m2": 9.97, "lowest_plasma_frequency_eV": 5.68, "highest_plasma_frequency_eV": 6.82, "resistivity_times_mean_free_path_along_best_axis_1e-16_ohm_m2": 8.49, "resistivity_times_mean_free_path_along_worst_axis_1e-16_ohm_m2": 15.3}, "structure": {"cell": {"a": 2.841, "c": 19.982}, "sites": [["Pd", "1a", 0, 0, 0], ["Pd", "2g", 0, 0, 0.2003], ["Pd", "2g", 0, 0, 0.4005], ["Ag", "1d", 0.5, 0.5, 0.5], ["Au", "2h", 0.5, 0.5, 0.1001], ["Au", "2h", 0.5, 0.5, 0.3005]], "relaxed_in": "r²SCAN", "starting_structure": "a calculated one from the Alexandria database"}, "ground_state": {"method": "r²SCAN", "program": "dft", "energy_above_hull_meV_per_atom": 20, "magnetic_order": "none"}, "notes_on_the_results": {"notes": ["The plasma frequency is 6.82 eV in the ab plane and 5.68 along c, with a root mean square of 6.46. On their own k-mesh, these sums have 0.44 states per eV and atom at the Fermi level.", "The resistivity times λ is 8.49 × 10⁻¹⁶ Ω m² in the ab plane and 15.3 along c, with a harmonic mean of 9.97."]}, "run_times": {"this_property": ["r²SCAN single point with band energies (10 atoms, 288 k-points, bands at 70 k-points): 22 s on 4 vCPUs (AMD EPYC).", "r²SCAN single point with band energies, 4 runs (10 atoms, 288 k-points): from 12 s (bands at 155 k-points) to 24 s (bands at 320 k-points) on 16 vCPUs (AMD EPYC), summing to 80 s.", "BoltzTraP2, band interpolation and Boltzmann transport, 3 runs (10 atoms, 16 bands): from 28 s (338 irreducible k-points) to 39 s (70 irreducible k-points) on 4 vCPUs (AMD EPYC), summing to 98 s.", "Together these used 29 vCPU-minutes."]}}